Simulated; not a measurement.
{"formula": "C7H6AgF3N2O2", "space_group": "P-1", "property": "orbital make-up of the electronic states", "method": {"name": "r²SCAN+rVV10, with Löwdin's projections of the states", "program": "our DFT code", "known_error": "In our tests on 61 crystals, our DFT code and VASP agreed within 0.05 eV on a centre and 1 point on a share nine times in ten, but another choice of orbitals often changes a share by 10 to 60% of itself, and typically moves a centre by 0.1 eV, or by 0.3 for an early metal's d and 0.7 for a metal's p."}, "notes": ["Our DFT code projects the states on free atoms' orbitals, made orthogonal by Löwdin's method, and our own script averages over energy, so counts and shares are approximate.", "A shell's centre is the mean energy of the middle 80% of its filled states, over all its element's atoms, and its marks are the means around their 10% and 90% points. Its count includes its share of the bonds, so a formally empty shell has one too.", "Energies are from the valence-band top, and states are counted down to −12 eV. A shell may have gaps between its marks, so its centre is a mean and needn't be a level. Weight in a distant band can pull a mark far out, and the centre too.", "The shares of the highest filled and the lowest empty state are means over any states that are degenerate with them. Those within 0.3 eV can differ, since a flatter band nearby can outweigh that state.", "The rest of the states lies in shells that aren't named, such as most elements' outer s, or in no orbital, as between the atoms. Most metals' empty p shells aren't projected on, so their neighbours' counts and shares take in part of that weight.", "The remaining notes are on the crystal's structure and ground state.", "r²SCAN+rVV10 puts Cu's and Ag's filled d levels too high, so such a compound's gap is typically 0.6 to 1.1 eV too narrow, and can close."], "caution": "Some of these results are doubtful; see the notes after them.", "values": {"filled_shells": {"Ag 4d": {"electrons_per_atom": 9.9, "centre_eV": -1.94, "lower_mark_eV": -3.5, "upper_mark_eV": -0.7}, "C 2p": {"electrons_per_atom": 2.4, "centre_eV": -6.08, "lower_mark_eV": -10.9, "upper_mark_eV": -1.9}, "O 2p": {"electrons_per_atom": 4.7, "centre_eV": -4.11, "lower_mark_eV": -7.8, "upper_mark_eV": -1.5}, "N 2p": {"electrons_per_atom": 3.9, "centre_eV": -5.55, "lower_mark_eV": -10.0, "upper_mark_eV": -1.4}, "H 1s": {"electrons_per_atom": 0.6, "centre_eV": -6.86, "lower_mark_eV": -10.6, "upper_mark_eV": -3.9}, "F 2p": {"electrons_per_atom": 5.1, "centre_eV": -6.86, "lower_mark_eV": -10.4, "upper_mark_eV": -5.2}}, "shares_within_0.3_eV_of_the_valence_band_top_percent": {"Ag 4d": 54, "N 2p": 21, "C 2p": 10, "O 2p": 7, "H 1s": 1, "the rest": 8}, "shares_within_0.3_eV_of_the_conduction_band_bottom_percent": {"C 2p": 66, "N 2p": 23, "Ag 4d": 1, "H 1s": 1, "the rest": 10}, "shares_of_the_highest_filled_state_percent": {"Ag 4d": 50, "N 2p": 21, "C 2p": 12, "O 2p": 9, "H 1s": 1, "the rest": 7}, "shares_of_the_lowest_empty_state_percent": {"C 2p": 66, "N 2p": 24, "H 1s": 1, "Ag 4d": 1, "the rest": 8}}, "structure": {"cell": {"a": 6.564, "b": 7.67, "c": 8.487, "alpha": 92.15, "beta": 91.76, "gamma": 91.57}, "sites": [["Ag", "2i", 0.2138, 0.46, 0.4789], ["C", "2i", 0.0181, 0.7228, 0.2488], ["C", "2i", 0.0382, 0.2001, 0.8915], ["C", "2i", 0.0598, 0.7517, 0.9723], ["C", "2i", 0.2133, 0.6304, -0.0204], ["C", "2i", 0.2585, 0.5592, 0.1234], ["C", "2i", 0.4027, 0.8096, 0.6475], ["C", "2i", 0.4314, 0.0682, 0.2686], ["O", "2i", 0.2347, 0.8756, 0.6223], ["O", "2i", 0.4566, 0.6561, 0.6218], ["N", "2i", 0.0746, 0.2342, 0.609], ["N", "2i", 0.1616, 0.6023, 0.2553], ["H", "2i", 0.0352, 0.7965, 0.478], ["H", "2i", 0.0174, 0.8072, 0.8609], ["H", "2i", 0.1566, 0.1047, 0.8915], ["H", "2i", 0.1663, 0.1296, 0.6197], ["H", "2i", 0.2909, 0.5876, 0.875], ["H", "2i", 0.3729, 0.461, 0.1359], ["F", "2i", 0.2465, 0.0865, 0.3306], ["F", "2i", 0.4125, 0.1066, 0.1154], ["F", "2i", 0.4769, 0.8992, 0.2749]], "relaxed_in": "r²SCAN+rVV10", "starting_structure": "a measured one from the Crystallography Open Database"}, "ground_state": {"method": "r²SCAN+rVV10", "program": "our DFT code", "energy_above_hull_meV_per_atom": 250, "magnetic_order": "none"}, "notes_on_the_results": {"notes": ["What a shell has below the lowest energy that is counted, as in the 2s bands of N, O and F, is left out, so its count can be short. That limit may run through a band here, so the marks and centres of C 2p, H 1s and F 2p may depend on it.", "The remaining notes are on the crystal's structure and ground state.", "Its volume ends 7% smaller than in the measured structure from which it began. The calculation leaves out thermal and zero-point expansion."]}, "run_times": {"this_property": ["Our DFT code, r²SCAN+rVV10 single point with density of states (42 atoms, 48 k-points, 504-point k-mesh for the density of states): 1.8 min on 16 vCPUs (AMD EPYC)."]}}